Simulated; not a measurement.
{"property": "capture of carriers at a defect's level", "host": "α-quartz SiO₂", "formula": "SiO2", "space_group": "P3_221", "defect": "P on a site of Si next to an interstitial F", "symbol": "P_Si–F_i", "level": "(+1/0)", "method": "Every value is calculated by DFT, and not measured, in our plane-wave PAW DFT code. Each is under its method's name: the screened hybrid HSE06; DD-r²SCAN, which is r²SCAN with a share of 1/ε∞ = 0.417 of unscreened exact exchange; the middle-range hybrid HISS; or plain r²SCAN, whose gap is too narrow. The cell has 144 sites, on r²SCAN's lattice, with one mean-value k-point and smooth cutoffs centred on 510 eV (HSE06 and HISS) and 570 eV (DD-r²SCAN and r²SCAN). Each charge's start came from a search of many sites, shapes and spins in r²SCAN and HSE06, on an earlier build. HSE06 relaxed those starts. To find two states that a downhill path joins, one charge's structure is then given the other charge and relaxed. Each method relaxed both states at those spins, and followed each along the line through the minima, with closed shells kept unpolarised. Lower electronic states were searched for at both minima's structures, and not at the other points. The points take a looser SCF tolerance than the default, which moved a test's energy by under 0.2 meV. Where the carrier leaves its orbital on the defect, the difference of the two curves is extended as a straight line. Levels have Kumagai and Oba's correction (Phys. Rev. B 89, 195205), and count from that method's own band edges. The ions beyond the cell are added, as a second vibration that a point charge displaces, to the relaxation energies, Huang–Rhys factors, light, barriers and cross-sections. Cross-sections follow Alkauskas, Yan and Van de Walle (Phys. Rev. B 90, 075202), on each method's anharmonic curves. All take HSE06's electron–phonon coupling with the bands within 26 meV of the edge, uncorrected for the cell's charge, and a point charge's Sommerfeld factor at HSE06's harmonic mean mass. That analysis is by our own code. There is no spin–orbit coupling, dispersion term, vibrational entropy or narrowing of the gap by vibrations.", "lab_check": {"result": "This kind missed most of the marks that were set before it was compared with measurements. Only its levels passed. The figures are HSE06's, mostly for Si, Ge and GaN, and no gate oxide or silicon nitride was checked.", "levels": "Passed in HSE06 and DD-r²SCAN, and missed in the other two. 55 of 57 were found, and missed by 0.13 eV on average (10% of the gap), and by up to 0.67. DD-r²SCAN's missed by 0.13, HISS's by 0.18 and r²SCAN's by 0.28. Differences within a host missed by 0.14 eV, which is 90% of their mean size, though those over 0.2 eV had the right sign in 93% of pairs. The only three in oxides (Ga₂O₃ and ZnO) were all about 0.4 eV too shallow (34 to 71% of their depth). HSE06's gaps of GaN and AlN are 8% too narrow, and the other hybrids' 5 to 16% too wide. Oxides' gaps may be further off.", "relaxation_energies": "Missed. 20 were too large by 0.17 eV on average (53% of the measured mean), as an offset and not a factor, and the other hybrids' were larger still. In GaN about 0.07 eV of that comes from how the measured ones are defined. Changes within a host were good to 28%, and those over 0.1 eV had the right sign in 96% of pairs. Ten phonon energies were 37% too low, largely as they leave out the ions beyond the cell.", "light": "Missed. All 16 energies were too low, by 0.45 eV on average (17%; DD-r²SCAN's missed by 12% and HISS's by 11%) and by up to 1.3 in ZnO, though changes over 0.2 eV within a host all had the right sign. Ten widths in GaN were within 11% on average, but their order was unreliable.", "cross_sections": "Missed badly. 30 of 44 got a value. The 16 that release under three times their relaxation energy were off by a median factor of 10, and by up to 10⁵. The other 14 were off by a median factor of about 6,000, and by up to 10¹⁰ or more, nearly all too low, as were all 7 at attractive centres.", "barriers": "Missed. The cross-sections' own had a value for only 11, which missed by 0.02 eV on average, or as much as their size. Of the 16 classical barriers on the curves, 8 were under 0.1 eV, and the rest were 0.12 to 2.3 eV. So a high barrier or a small cross-section here doesn't show that the real capture is slow."}, "known_error": "A random sample, of 69 levels of 25 defects, was repeated in HSE06 in a cell about twice as large, at one k-point. In gaps over 2 eV the levels moved by 0.3% of the gap on average, the relaxation energies by 1.5% of their mean and the barriers by 5% of theirs. In narrower gaps those were 1.3%, 7% and 27%, the last mostly in a few cases. Cross-sections typically moved under twofold, but at worst by over 10⁵ (in Ge). By the later, fuller set of those repeats, about one in nine distances between the minima, and one in seven Huang–Rhys factors, moved by 10% or more. Searching 26 crossings in all coordinates changed their barriers by about 20% of their mean, and lowered 5 by over 0.1 eV. In a small cell, VASP's HSE06 repeated 172 sums of the two relaxation energies to 0.3% of their mean in the wider gaps, and to 0.5% in the narrower. In one more it ended in another electronic state, and was 55% higher. A barrier that rests on an extended curve is rough. Searching 61 defects again, with three times the random moves, found a lower state at 7 of their 183 stable charges (4%).", "definitions": "Q is the mass-weighted distance along the straight line from the higher charge's minimum (x = 0) to the lower's (x = 1). A charge's relaxation energy is its energy at the other's structure above its own minimum. Its phonon energy is from the cell's curvature along Q about that minimum, and its Huang–Rhys factor counts the phonons in its relaxation. A barrier on the curves is the least classical energy at which the two states meet, with the carrier at its band's edge. Tunnelling or a crossing off the line can make a real activation energy far lower, and a repulsive centre's field adds to it. Marcus's is (released − λ)²/4λ, for the mean relaxation energy λ, where the two are within twofold. A capture is inverted if it releases more than the final charge's relaxation energy. Light's energies are vertical ones, between the level and that band's edge. They're given where they lie in the gap and both charges keep the carrier on the defect, and don't show that it glows. A width is at half height, for a Gaussian. It takes one vibration along the line for all those in the cell, and so is narrower than they would give wherever soft and stiff ones both take part. A cross-section is for direct capture by many phonons alone, into one final structure, and is the coefficient over √(3kT/m), with the density-of-states mass. It leaves out capture through excited or hydrogen-like states, other vibrations, Auger capture and light, so a real one can be far larger. The carrier is taken to be in its band, though many oxides trap holes by themselves. A host's atom between the sites, with an empty site beside it, has sometimes just swung aside by about 1 Å, with its bonds whole. A small v is a vacancy.", "notes_with_values_in_HSE06_unless_they_name_another_method": ["Some of these results are doubtful; see the notes after them."], "band_gap_eV": {"HSE06": 7.82, "DD-r²SCAN": 10.58, "HISS": 8.97, "r²SCAN": 6.61}, "level_above_valence_band_eV": {"HSE06": 1.32, "DD-r²SCAN": 3.13, "HISS": 1.95, "r²SCAN": 0.61}, "distance_between_the_minima_u½Å": {"HSE06": 7.91, "DD-r²SCAN": 4.24, "HISS": 6.97, "r²SCAN": 8.6}, "longest_move_of_an_atom_Å": {"HSE06": 1.01, "DD-r²SCAN": 0.44, "HISS": 0.83, "r²SCAN": 1.12}, "part_of_each_relaxation_energy_from_ions_beyond_the_cell_eV": 0.33, "states": [{"charge": 1, "net_spin_μB": 1, "structure_in_HSE06": "One P lies on a 4-fold site of Si, with 4 O at 1.51 to 1.53 Å. One F lies between the sites, with 1 Si at 1.63 Å. Those two atoms are 2.68 Å apart.", "relaxation_is_a_rough_one_from_an_extended_curve_in": "r²SCAN", "relaxation_energy_eV": {"HSE06": 1.37, "DD-r²SCAN": 1.84, "HISS": 1.78, "r²SCAN": 1.03}, "phonon_energy_meV": {"HSE06": 22, "DD-r²SCAN": 27, "HISS": 22, "r²SCAN": 20}, "Huang_Rhys_factor": {"HSE06": 49.0, "DD-r²SCAN": 59.0, "HISS": 68.0, "r²SCAN": 37.0}}, {"charge": 0, "net_spin_μB": 0, "structure_in_HSE06": "One P lies on a 4-fold site of Si, with 4 O at 1.50 to 1.53 Å. One F lies between the sites, with 1 Si at 1.70 Å. Those two atoms are 3.12 Å apart.", "relaxation_energy_eV": {"HSE06": 1.74, "DD-r²SCAN": 2.18, "HISS": 2.09, "r²SCAN": 1.33}, "phonon_energy_meV": {"HSE06": 21, "DD-r²SCAN": 35, "HISS": 23, "r²SCAN": 19}, "Huang_Rhys_factor": {"HSE06": 70.0, "DD-r²SCAN": 56.0, "HISS": 80.0, "r²SCAN": 54.0}}], "electron_capture": {"reaction": "P_Si–F_i(+1) + e⁻ → P_Si–F_i(0)", "centre": "attractive", "energy_released_eV": {"HSE06": 6.5, "DD-r²SCAN": 7.45, "HISS": 7.02, "r²SCAN": 5.99}, "barrier_on_the_curves_eV": {"HSE06": "over 2.5", "DD-r²SCAN": "over 2.5", "HISS": "over 2.5", "r²SCAN": "over 2.5"}, "Marcus's_barrier_eV": {"HSE06": "over 2.5", "DD-r²SCAN": "over 2.5", "HISS": "over 2.5", "r²SCAN": "over 2.5"}, "emitted_light_eV": {"HSE06": 4.77, "DD-r²SCAN": 5.28, "HISS": 4.93, "r²SCAN": 4.66}, "its_width_at_0_K_eV": {"HSE06": 0.54, "DD-r²SCAN": 0.69, "HISS": 0.58, "r²SCAN": 0.51}, "absorbed_light_that_frees_the_carrier_eV": {"DD-r²SCAN": 9.3, "HISS": 8.8}, "doubts_on_the_cross_section": "In HSE06 the capture releases over three times its relaxation energy, where one vibration gives far too little, and other routes usually take over. An attractive centre often captures much faster through its hydrogen-like states.", "direct_multiphonon_cross_section_at_300_K_cm²": {"HSE06": "under 1e-24", "HISS": "under 1e-24", "r²SCAN": "under 1e-24"}, "in_HSE06": {"coupling_eV_per_u½Å": 0.032, "coupling_taken_at": "P_Si–F_i(0)", "Sommerfeld_factor_at_300_K": 25.0}}, "hole_capture": {"reaction": "P_Si–F_i(0) + h⁺ → P_Si–F_i(+1)", "centre": "neutral", "energy_released_eV": {"HSE06": 1.32, "DD-r²SCAN": 3.13, "HISS": 1.95, "r²SCAN": 0.61}, "barrier_rests_on_an_extended_curve_in": "DD-r²SCAN and r²SCAN", "barrier_on_the_curves_eV": {"HSE06": 0.0, "HISS": 0.01, "r²SCAN": 0.09}, "Marcus's_barrier_eV": {"HSE06": 0.01, "DD-r²SCAN": 0.16, "HISS": 0.0, "r²SCAN": 0.07}, "emitted_light_eV": {"DD-r²SCAN": 1.28, "HISS": 0.17}, "its_width_at_0_K_eV": {"DD-r²SCAN": 0.62}, "absorbed_light_that_frees_the_carrier_eV": {"HSE06": 3.06, "DD-r²SCAN": 5.3, "HISS": 4.04, "r²SCAN": 1.94}, "doubts_on_the_cross_section": "A value over 1.0e-14 cm² passes what s-wave scattering allows at 300 K, so it only shows that the capture is very fast.", "direct_multiphonon_cross_section_at_300_K_cm²": {"HSE06": 3.8e-14, "HISS": 2e-14, "r²SCAN": 6.5e-15}, "its_range_among_the_hybrids_in_decades": 0.3, "in_HSE06": {"coupling_eV_per_u½Å": 0.011, "coupling_taken_at": "P_Si–F_i(+1)", "Sommerfeld_factor_at_300_K": 1.0, "coefficient_at_300_K_cm³_per_s": 2.1e-07, "cross_section_cm²": {"150 K": 5.6e-14, "450 K": 2.9e-14}, "its_activation_energy_near_300_K_eV": -0.02}}, "agreement_between_methods": {"the_level_lies": {"in the gap's lower half": "HSE06, DD-r²SCAN, HISS and r²SCAN"}, "the_lower_barrier_on_the_curves_is": {"the hole's": "HSE06, DD-r²SCAN, HISS and r²SCAN"}, "the_electron's_capture_is": {"inverted": "HSE06, DD-r²SCAN, HISS and r²SCAN"}, "the_hole's_capture_is": {"not inverted": "HSE06 and r²SCAN", "inverted": "DD-r²SCAN and HISS"}, "range_of_λ_among_the_hybrids_as_percent_of_its_mean": 25}, "atoms_in_HSE06": {"orbital_that_takes_the_carrier": "By Löwdin's projections at x = 0.44 and one k-point, which can make like atoms differ, it has 61% on O9 (mostly p), 17% on O5 (mostly p) and 5% on O6 (mostly p), and 2% on the half of the atoms that is furthest from the defect.", "bonds_and_near_distances_that_change_most_Å_from_+1_to_0": ["O5–O9 2.19 → 2.48", "Si1–O9 1.885 → 1.723", "O9–Si3 1.676 → 1.578", "Si1–F1 1.629 → 1.700", "Si1–O7 1.621 → 1.675", "Si2–O5 1.626 → 1.580", "Si1–O6 1.628 → 1.671"], "columns": "atom | place at x = 0, in Å from the defect's middle | move to x = 1, in Å | moments at x = 0 and 1, in μB | Bader charges likewise", "nearest_atoms": ["P1 | 0.03 -1.22 -0.56 | -0.10 -0.05 0.09 | 0.00 0.00 | 3.97 3.97", "F1 | -0.03 1.22 0.56 | 0.23 0.61 -0.77 | 0.01 0.00 | -0.88 -0.89", "O1 | -0.39 -0.08 -1.46 | -0.22 -0.08 0.15 | 0.00 0.00 | -1.63 -1.63", "O2 | 0.06 -2.45 -1.45 | -0.03 -0.03 0.05 | 0.00 0.00 | -1.63 -1.63", "O3 | -0.94 -1.52 0.58 | -0.05 -0.11 0.12 | 0.00 0.00 | -1.63 -1.63", "O4 | 1.42 -0.97 0.03 | -0.11 0.04 0.08 | 0.00 0.00 | -1.63 -1.63", "Si1 | 0.09 2.69 1.24 | 0.02 0.14 -0.08 | 0.01 0.00 | 3.37 3.36", "O5 | -0.29 2.08 2.72 | -0.08 -0.55 -0.66 | 0.17 0.00 | -1.53 -1.67", "O6 | -0.98 3.45 0.27 | -0.13 0.23 0.11 | 0.01 0.00 | -1.65 -1.66", "O7 | 1.64 2.97 0.86 | 0.11 0.12 0.06 | 0.00 0.00 | -1.67 -1.66", "O8 | -2.09 0.08 2.29 | -0.22 -0.26 0.19 | 0.01 0.00 | -1.67 -1.67", "Si2 | -1.40 1.07 3.35 | 0.04 -0.11 -0.20 | 0.01 0.00 | 3.35 3.35", "O9 | -0.01 4.21 2.35 | 0.09 -0.29 0.15 | 0.69 0.00 | -1.03 -1.66", "Si3 | 1.01 5.25 3.18 | -0.07 -0.17 -0.05 | 0.03 0.00 | 3.34 3.34", "O10 | 1.84 4.46 4.29 | 0.09 0.07 0.01 | 0.01 0.00 | -1.67 -1.68"]}, "curves_in_HSE06": {"columns": "x | Q in u½Å | the cell's energy in eV above its own minimum, of P_Si–F_i(+1) | of P_Si–F_i(0). Brackets mark a point that the curve leaves out, as one charge's electrons are changing their state there or before it, and a dash one that wasn't obtained.", "points": ["-0.65 | -5.14 | 2.630 | 5.565", "-0.50 | -3.97 | 1.428 | 4.065", "-0.35 | -2.79 | 0.634 | 2.937", "-0.21 | -1.70 | 0.210 | 2.180", "0.00 | 0.00 | 0.000 | 1.403", "0.11 | 0.88 | 0.040 | 1.136", "0.22 | 1.76 | 0.139 | 0.924", "0.33 | 2.64 | 0.269 | 0.742", "0.44 | 3.51 | 0.407 | 0.576", "0.56 | 4.39 | 0.539 | 0.416", "0.67 | 5.27 | 0.661 | 0.264", "0.78 | 6.15 | 0.777 | 0.132", "0.89 | 7.03 | 0.896 | 0.037", "1.00 | 7.91 | 1.037 | 0.000", "1.22 | 9.67 | (1.497) | 0.192", "1.39 | 10.96 | (2.060) | 0.628", "1.56 | 12.32 | – | 1.416", "1.74 | 13.73 | – | 2.609"]}, "host_crystal": {"primitive_cell_Å": ["4.9192 0.0000 0.0000", "-2.4596 4.2602 0.0000", "0.0000 0.0000 5.4160"], "supercell_matrix": [[-2, 1, 0], [-2, -3, 0], [2, 1, 2]], "nearest_image_Å": 13, "means_over_directions_in_r²SCAN": {"optical_permittivity": 2.4, "static_permittivity": 4.5, "mean_longitudinal_optical_phonon_meV": 124}, "masses_of_one_band_and_valley_in_HSE06": {"electron": {"density_of_states": 0.49, "harmonic_mean": 0.49}, "hole": {"density_of_states": 4.2, "harmonic_mean": 3.0}}}, "notes_on_the_results": {"notes_with_values_in_HSE06_unless_they_name_another_method": ["This P_Si–F_i(0) lies 0.70 eV above the lowest that was found at that charge, and so is metastable. The level between the two charges' lowest states is at 0.62 eV from the valence band's edge.", "In P_Si–F_i(0) the parts have moved apart.", "In HSE06, HISS and r²SCAN an atom moves by over 0.6 Å, so one straight vibration describes the change only roughly.", "In DD-r²SCAN an atom ended over 0.25 Å from its start, so the values are for another structure than HSE06's.", "A level that involves a strongly relaxed state can depend on the cell. "]}, "run_times": ["HSE06 relaxation and search for lower electronic states in our DFT code, 4 runs (145 atoms): 20 to 44 s each on one H100.", "HSE06 in our DFT code: both charges' relaxations, the points of both curves, and the searches for lower electronic states (145 atoms): 213 s on one H100.", "HSE06 relaxation of the perfect supercell, and band edges in the primitive cell, in our DFT code (144 atoms): 15 s on one H200.", "HSE06 electron–phonon couplings with the band edges in our DFT code (145 atoms): 111 s on one H100.", "DD-r²SCAN in our DFT code: both charges' relaxations, the points of both curves, and the searches for lower electronic states (145 atoms): 296 s on one H100.", "DD-r²SCAN relaxation of the perfect supercell, and band edges in the primitive cell, in our DFT code (144 atoms): 16 s on one H200.", "HISS in our DFT code: both charges' relaxations, the points of both curves, and the searches for lower electronic states (145 atoms): 274 s on one H100.", "HISS relaxation of the perfect supercell, and band edges in the primitive cell, in our DFT code (144 atoms): 24 s on one H200.", "r²SCAN in our DFT code: both charges' relaxations, the points of both curves, and the searches for lower electronic states (145 atoms): 754 s on 32 vCPUs (AMD EPYC 9755).", "r²SCAN relaxation of the perfect supercell, and band edges in the primitive cell, in our DFT code (144 atoms): 10 s on 32 vCPUs (AMD EPYC)."]}